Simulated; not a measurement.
{"formula": "K2GaI3", "space_group": "Immm", "property": "relaxed structure and formation energy", "method": {"name": "r²SCAN+rVV10", "program": "our DFT code"}, "notes": ["A learned potential took the relaxation's first steps, and DFT finished it. No distortion of lower symmetry was looked for, except any that an order of spins or orbitals brings, so the crystal may be unstable against one.", "The values with spin–orbit coupling rest on a further run, with no atom moved. All the others leave it out. In our tests on six compounds, our DFT code and VASP differed by 0.01 eV per atom on average in the coupling's effect on the formation energy.", "The hull is built from a list of measured and predicted phases of these elements, in the same method. Most of those were relaxed by a learned potential and then loosely by DFT, which in a few left the potential's cell as it was.", "A label such as I1 counts that element's sites, in the structure's order.", "The formation energy is relative to bcc K, α-Ga and solid I₂.", "Our list of phases has no other structure of this formula, so none was compared.", "The gap of a halide in r²SCAN+rVV10 is typically 25 to 35% too narrow, by our tests."], "structure": {"cell": {"a": 4.84, "b": 6.85, "c": 14.573}, "sites": [["K", "4i", 0, 0, 0.3314], ["Ga", "2a", 0, 0, 0], ["I", "2d", 0.5, 0, 0.5], ["I", "4j", 0.5, 0, 0.1572]], "relaxed_in": "r²SCAN+rVV10", "before_relaxation": {"source": "a calculated one from the Alexandria database", "space_group": "Immm", "cell": {"a": 4.951, "b": 6.999, "c": 14.88}, "sites": [["K", "4i", 0, 0, 0.3319], ["Ga", "2a", 0, 0, 0], ["I", "2d", 0.5, 0, 0.5], ["I", "4j", 0.5, 0, 0.1561]]}}, "values": {"formation_energy_eV_per_atom": -1.203, "energy_above_hull_meV_per_atom": 76, "cohesive_energy_eV_per_atom": 2.74, "band_gap_eV": 3.04, "gap_is_direct": false, "least_direct_gap_eV": 3.12, "density_g_per_cm3": 3.63, "volume_Å3_per_atom": 40.26, "magnetic_order": "none", "formation_energy_with_spin_orbit_eV_per_atom": -1.189, "band_gap_with_spin_orbit_eV": 2.97, "least_direct_gap_with_spin_orbit_eV": 3.05, "dimensions_of_bonding": 3, "is_polar": false, "nearest_neighbours_Å": {"Ga–I": 3.33, "K–I": 3.43}, "neighbours": {"K": "6 I (2 at 3.43, 2 at 3.45 and 2 at 3.51 Å) [KI₆ octahedron]", "Ga": "6 I (4 at 3.33 and 2 at 3.42 Å) [GaI₆ octahedron, angles 87 to 93°]", "I1": "2 Ga at 3.42 Å and 4 K at 3.45 Å", "I2": "2 Ga at 3.33 Å and 4 K (2 at 3.43 and 2 at 3.51 Å)"}, "lowest_mixture_of_other_formulas": [{"formula": "KI", "space_group": "Fm-3m", "share_of_atoms": 0.5, "formation_energy_eV_per_atom": -1.693, "structure_is_from": "the Materials Project"}, {"formula": "KGaI3", "space_group": "P2_1/c", "share_of_atoms": 0.417, "formation_energy_eV_per_atom": -1.038, "structure_is_from": "OQMD"}, {"formula": "Ga", "share_of_atoms": 0.083}], "energy_above_that_mixture_meV_per_atom": 76}, "notes_on_the_results": {"notes": ["Through its 6 I, Ga shares edges with 2 Ga, and corners with 2 Ga (Ga–I–Ga 180°). That count leaves out K.", "No moments survive from a start with parallel spins.", "The band gap is indirect, from a point near k = (0.2, 0.5, 0.5) to the zone-boundary point k = (0.5, 0.5, 0). The least direct gap lies at the zone-boundary point k = (0.5, 0.5, 0). Here k is in the reciprocal axes of the conventional cell."], "on_the_method": {"known_error": "On compounds with a large volume per atom in our tests, it missed measured formation enthalpies by 0.06 eV per atom and volumes by 1.7% on average. Its competing phases and elements may have used any of our builds. Put on one zero, their energies agreed within 0.13 meV per atom in nine of ten, but about one magnetic run in fifty ended in another state."}}, "run_times": {"relaxation_and_ground_state": ["The learned potential PET-MAD, first guess at the structure, which DFT may not use (6 atoms): 10 s on 4 vCPUs (AMD EPYC).", "Our DFT code, r²SCAN+rVV10 single point, 2 runs (6 atoms): 3 s (24 k-points) and 10 s (48 k-points, spin-polarised) on 4 vCPUs.", "Our DFT code, r²SCAN+rVV10 relaxation (6 atoms, 48 k-points, 5 steps): 8 s on 4 vCPUs (AMD EPYC).", "Our DFT code, r²SCAN+rVV10 relaxation (6 atoms, 160 k-points, 4 steps): 6 s on 16 vCPUs (Intel Xeon).", "Our DFT code, r²SCAN+rVV10 single point with band energies, 2 runs (6 atoms, 48 k-points): 6 s (bands at 64 k-points) and 6 s (bands at 41 k-points) on 4 vCPUs (AMD EPYC).", "Our DFT code, r²SCAN+rVV10+SOC single point with band energies (6 atoms, 24 k-points, bands at 10 k-points): 7 s on 4 vCPUs (AMD EPYC).", "Together these used 4.9 vCPU-minutes."]}}